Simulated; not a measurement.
{"formula": "Sr2Al", "space_group": "C2/m", "property": "Bader charges", "method": {"name": "r²SCAN, with Bader's analysis of the density", "program": "our DFT code", "known_error": "In our tests on over 100 crystals, our DFT code's and VASP's mean charges of an element differed by 0.01 e in the median, and by about 0.3 e at most, in perchlorates, where our DFT code's match a calculation with all the electrons."}, "notes": ["Sites are numbered by element in the order of the structure's list, and are given only where an element's atoms differ by 0.05 e or more.", "A Bader charge is not an oxidation state: in a salt it's usually smaller, and in an alloy it also counts how the atoms share the space.", "Our own script averages the atoms' charges, and gives any maximum of the density on a bond between two like atoms of a non-metal or metalloid to those atoms.", "Electrons between the atoms, as in an electride, count as an atom's unless the density has a maximum there."], "values": {"mean_charges_e": {"Sr": 0.93, "Al": -1.86}, "charges_of_unlike_sites_e": {"Sr1": 0.76, "Sr2": 1.09}, "mean_basin_volumes_Å3": {"Sr": 35.7, "Al": 54.7}}, "structure": {"cell": {"a": 16.877, "b": 4.523, "c": 6.751, "beta": 101.47}, "sites": [["Sr", "4i", 0.0831, 0, 0.2905], ["Sr", "4i", 0.342, 0, 0.1726], ["Al", "4i", 0.2653, 0, 0.6141]], "relaxed_in": "r²SCAN", "starting_structure": "a calculated one from the Alexandria database"}, "ground_state": {"method": "r²SCAN", "program": "our DFT code", "energy_above_hull_meV_per_atom": null, "magnetic_order": "antiferromagnetic"}, "notes_on_the_results": {"notes": ["The remaining notes are on the crystal's structure and ground state.", "Each spin is spread over several atoms or lies between them. The spin density's absolute value adds up to 0.93 μB per formula unit, and the moments within atomic spheres, without their signs, to 0.09. The state that counts as parallel spins has a net moment of 0.20 μB per formula unit, though part of that state's own spin density is opposed, so that its absolute value adds up to 0.78. DFT often gives a metal weak moments that the real one lacks, so this one's may not be real."]}, "run_times": {"this_property": ["Our DFT code, r²SCAN single point with Bader charges (12 atoms, 196 k-points, spin-polarised): 13 min on 4 vCPUs (Intel Xeon).", "Our DFT code, r²SCAN single point with Bader charges (12 atoms, 196 k-points, spin-polarised): 5.8 min on 16 vCPUs (Intel Xeon).", "Together these used 2.4 vCPU-hours."]}}